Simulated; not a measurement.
{"formula": "Li5GaS4", "space_group": "P2_1/m", "property": "Seebeck coefficient against doping and temperature", "of": {"carriers": "electrons"}, "method": {"name": "Boltzmann equation at a constant relaxation time, on r²SCAN's bands with spin–orbit coupling", "program": "The DFT code and BoltzTraP2 26.3.1", "known_error": "In our only tests with gaps over 1 eV in r²SCAN, on three oxides and TiCoSb, whose gaps reach 2.2 eV, it fell short of all 14 measured coefficients, typically by a third."}, "notes": ["BoltzTraP2 interpolated the bands from 261 k-points that symmetry leaves distinct, and misses further points near the edges by about 2 meV.", "Each mass is that of one parabolic band with as many electrons and the same conductivity or Seebeck coefficient.", "The values without an axis are for grains of all orientations side by side. In so low a symmetry the axes are the conductivity's principal ones, which are found anew at each doping and temperature.", "While one sign of carrier conducts, the coefficient depends on how the relaxation time changes with energy, and not on its length. The second set of values has scattering in proportion to the density of states, which in doped crystals missed measurements by more, nearly always falling short, and sometimes had the wrong sign.", "Doping only moves the Fermi level in the static crystal's bands, which is crude at 10²¹ per cm³. Phonon drag and polarons are left out, and whether the crystal can be so doped or so heated isn't calculated.", "The remaining notes are on the crystal's structure and ground state.", "The gap in r²SCAN is typically 20 to 30% too narrow, by our tests."], "structure": {"cell": {"a": 6.246, "b": 7.815, "c": 6.871, "beta": 90.67}, "sites": [["Li", "2a", 0, 0, 0], ["Li", "2e", 0.0085, 0.25, 0.4606], ["Li", "2e", 0.3448, 0.25, 0.8335], ["Li", "4f", 0.3549, 0.5134, 0.3337], ["Ga", "2e", 0.6287, 0.25, 0.1718], ["S", "2e", 0.2613, 0.25, 0.1733], ["S", "2e", 0.7527, 0.25, 0.8632], ["S", "4f", 0.2432, 0.5137, 0.669]], "relaxed_in": "r²SCAN", "starting_structure": "a calculated one from the Open Quantum Materials Database"}, "values": {"net_doping_per_cm3": [1e+18, 1e+19, 1e+20, 1e+21], "seebeck_coefficient_microvolt_per_K": {"300 K": [-431, -238, -84, -41], "600 K": [-529, -333, -158, -68], "900 K": [-599, -402, -219, -92]}, "seebeck_coefficient_with_scattering_by_density_of_states_microvolt_per_K": {"300 K": [-378, -190, -47, -2], "600 K": [-465, -269, -91, -8], "900 K": [-519, -321, -134, -22]}, "seebeck_coefficient_by_axis_microvolt_per_K": {"best conducting": {"300 K": [-433, -240, -89, -53], "600 K": [-539, -343, -172, -83], "900 K": [-618, -422, -240, -107]}, "second": {"300 K": [-427, -234, -77, 2], "600 K": [-511, -315, -132, -3], "900 K": [-560, -363, -172, -27]}, "third": {"300 K": [-430, -237, -80, -3], "600 K": [-522, -325, -147, -23], "900 K": [-582, -385, -198, -50]}}, "conductivity_over_relaxation_time_1e18_per_ohm_m_s": {"300 K": [0.052, 0.51, 4.7, 29], "600 K": [0.047, 0.47, 4.3, 27], "900 K": [0.041, 0.4, 3.8, 25]}, "conductivity_over_relaxation_time_by_axis_1e18_per_ohm_m_s": {"best conducting": {"300 K": [0.086, 0.86, 8.2, 66], "600 K": [0.082, 0.82, 7.8, 64], "900 K": [0.076, 0.75, 7.3, 60]}, "second": {"300 K": [0.049, 0.48, 4.2, 11], "600 K": [0.042, 0.41, 3.6, 10], "900 K": [0.031, 0.31, 2.7, 9.4]}, "third": {"300 K": [0.02, 0.2, 1.8, 8.7], "600 K": [0.018, 0.18, 1.6, 7.4], "900 K": [0.014, 0.14, 1.3, 6.6]}}, "fermi_level_above_the_conduction_band_bottom_eV": {"300 K": [-0.06, 0.0, 0.12, 0.36], "600 K": [-0.19, -0.06, 0.09, 0.35], "900 K": [-0.34, -0.16, 0.04, 0.33]}, "conductivity_mass_in_electron_masses": {"300 K": [0.54, 0.55, 0.59, 0.98], "600 K": [0.6, 0.6, 0.65, 1.0], "900 K": [0.69, 0.7, 0.75, 1.1]}, "seebeck_mass_in_electron_masses": {"300 K": [0.61, 0.62, 0.63, 1.4], "600 K": [0.66, 0.66, 0.71, 1.2], "900 K": [0.76, 0.76, 0.81, 1.1]}, "highest_power_factor_over_relaxation_time_1e10_W_per_m_K2_s": {"300 K": 5.2, "600 K": 14, "900 K": 24}, "doping_at_that_power_factor_per_cm3": {"300 K": 8e+20, "600 K": 7e+20, "900 K": 5e+20}, "seebeck_coefficient_at_that_power_factor_microvolt_per_K": {"300 K": -47, "600 K": -82, "900 K": -121}, "with_a_coefficient_of_at_least_100_microvolt_per_K": {"highest_power_factor_over_relaxation_time_1e10_W_per_m_K2_s": {"300 K": 3.7, "600 K": 12}, "doping_at_that_power_factor_per_cm3": {"300 K": 4e+19, "600 K": 3e+20}, "seebeck_coefficient_at_that_power_factor_microvolt_per_K": {"300 K": -136, "600 K": -101}}, "gap_of_these_bands_eV": 3.37}, "ground_state": {"method": "r²SCAN", "program": "dft", "energy_above_hull_meV_per_atom": 15, "magnetic_order": "none"}, "notes_on_the_results": {"notes": ["The bands have a gap of 3.37 eV, against a gap of 3.37 eV without spin–orbit coupling.", "Within 0.3 eV of their bottom, the conduction bands have minima at the zone-boundary point k = (0, 0, 0.5) (one valley) and at Γ (one valley, 0.28 eV higher). Here k is in the reciprocal axes of the conventional cell. Valleys with a barrier of under 15 meV between them count as one.", "The highest power factor is sought among the dopings of 10¹⁷ to 10²¹ per cm³ that give the coefficient the carriers' own sign, and leave the Fermi level within 0.5 eV of the gap. At 300 and 600 K its coefficient is under 100 μV/K in size, so the carriers' own conduction of heat would leave a poor thermoelectric."]}, "run_times": {"this_property": ["r²SCAN+SOC single point with band energies, 3 runs (20 atoms, 36 k-points): from 19 s (bands at 40 k-points) to 52 s (bands at 119 k-points) on 16 vCPUs (AMD EPYC), summing to 1.9 min.", "BoltzTraP2, band interpolation and Boltzmann transport (20 atoms, 14 bands, 261 irreducible k-points): 6 s on 4 vCPUs (AMD EPYC).", "BoltzTraP2, band interpolation and search for valleys (20 atoms, 14 bands, 261 irreducible k-points): 3 s on 4 vCPUs (AMD EPYC).", "Together these used 31 vCPU-minutes."]}}